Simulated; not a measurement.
{"formula": "MnFe7", "space_group": "Im-3m", "property": "plasma frequency and Fermi velocity", "method": {"name": "r²SCAN", "program": "The DFT code and BoltzTraP2 26.3.1", "known_error": "In our tests on 28 metals, its plasma frequencies missed the measured ones by 13% in the median and were mostly too high, most of all in the magnets Fe and FeSn, at 1.7 and 2.6 times the measured."}, "notes": ["BoltzTraP2 interpolated the bands from 195 irreducible k-points. The sums over the Fermi surface are at 300 K, without spin–orbit coupling. The plasma frequency is Drude's, unscreened. All electrons are taken to have one mean free path λ, which isn't calculated. Correlations that make electrons heavier are left out.", "These are the figures of the magnetic order that is given, and can change much with that order.", "The remaining notes are on the crystal's structure and ground state.", "r²SCAN puts the magnetic metals Cr, Fe and Co too low in energy beside many of their compounds, so one that has been made can seem unstable, most of all where that element is among its competing phases.", "r²SCAN can give a metal moments that are too large, or that the real one lacks, and can choose the wrong order."], "structure": {"cell": {"a": 5.788}, "sites": [["Mn", "2a", 0, 0, 0], ["Fe", "6b", 0, 0.5, 0.5], ["Fe", "8c", 0.25, 0.25, 0.25]], "relaxed_in": "r²SCAN", "starting_structure": "a calculated one from the Open Quantum Materials Database"}, "values": {"plasma_frequency_eV": 5.71, "rms_fermi_velocity_1e5_m_per_s": 5.11, "resistivity_times_mean_free_path_1e-16_ohm_m2": 9.38, "spin_polarisation_of_current_percent": 48}, "ground_state": {"method": "r²SCAN", "program": "dft", "energy_above_hull_meV_per_atom": 64, "magnetic_order": "ferromagnetic"}, "notes_on_the_results": {"notes": ["The mean plasma frequency is 4.92 eV for the majority spin and 2.90 eV for the minority spin, which add in squares. In these sums the two spins have 0.13 and 0.45 states per eV and atom, with root-mean-square velocities of 9.28 and 2.95 × 10⁵ m/s. With one relaxation time, the current's spin polarisation is 48%, in favour of the majority spin."]}, "run_times": {"this_property": ["r²SCAN single point with band energies, 2 runs (8 atoms, 10×10×10 k-mesh, spin-polarised): 20 s (bands at 35 k-points) and 25 s (bands at 84 k-points) on 4 vCPUs (AMD EPYC).", "r²SCAN single point with band energies, 3 runs (8 atoms, 10×10×10 k-mesh, spin-polarised): from 16 s (bands at 195 k-points) to 25 s (bands at 320 k-points) on 16 vCPUs (AMD EPYC), summing to 59 s.", "BoltzTraP2, band interpolation and Boltzmann transport, 3 runs (8 atoms): from 38 s (20 bands, 35 irreducible k-points) to 48 s (21 bands, 195 irreducible k-points) on 4 vCPUs (AMD EPYC), summing to 2.2 min.", "Together these used 27 vCPU-minutes."]}}